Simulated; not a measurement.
{"formula": "KAlSiS4", "space_group": "I-4", "property": "Bader charges", "method": {"name": "r²SCAN+rVV10, with Bader's analysis of the density", "program": "our DFT code", "known_error": "In our tests on over 100 crystals, our DFT code's and VASP's mean charges of an element differed by 0.01 e in the median, and by about 0.3 e at most, in perchlorates, where our DFT code's match a calculation with all the electrons."}, "notes": ["A Bader charge is not an oxidation state: in a salt it's usually smaller, and in an alloy it also counts how the atoms share the space.", "Our own script averages the atoms' charges, and gives any maximum of the density on a bond between two like atoms of a non-metal or metalloid to those atoms.", "The remaining notes are on the crystal's structure and ground state.", "The gap in r²SCAN+rVV10 is typically 20 to 30% too narrow, by our tests."], "caution": "The crystal's structure or ground state is in some doubt; see the notes after the results.", "values": {"mean_charges_e": {"K": 0.82, "Al": 2.34, "Si": 2.65, "S": -1.45}, "mean_basin_volumes_Å3": {"K": 20.1, "Al": 5.3, "Si": 6.4, "S": 35.4}}, "structure": {"cell": {"a": 6.522, "c": 8.387}, "sites": [["K", "2a", 0, 0, 0], ["Al", "2b", 0, 0, 0.5], ["Si", "2c", 0, 0.5, 0.25], ["S", "8g", 0.1585, 0.2491, 0.3595]], "relaxed_in": "r²SCAN+rVV10", "starting_structure": "a calculated one from the Alexandria database"}, "ground_state": {"method": "r²SCAN+rVV10", "program": "our DFT code", "energy_above_hull_meV_per_atom": 108, "magnetic_order": "none"}, "notes_on_the_results": {"notes": ["The basins leave out 3% of the cell, where the density is under 0.001 electrons per bohr³.", "The remaining notes are on the crystal's structure and ground state.", "The crystal lies 108 meV per atom above another structure of this formula, one from our own calculations in space group P4/nbm."]}, "run_times": {"this_property": ["Our DFT code, r²SCAN+rVV10 single point with Bader charges (7 atoms, 192 k-points): 19 s on 4 vCPUs (Intel Xeon)."]}}